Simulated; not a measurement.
{"formula": "C12H24Cl2CuMn2N4O8", "space_group": "P-1", "property": "phonon spectrum", "method": {"name": "harmonic phonons by finite displacements in r²SCAN+rVV10", "program": "The DFT code for the forces and phonopy 4.13 for the interpolation, with our own scripts for the force constants and sums", "known_error": "In our tests of r²SCAN on magnetic insulators, mostly with a U, the highest optical frequency at Γ, without any longitudinal shift, was typically 1% from the measured one and at worst 35% (17 crystals), and the entropy, which lacks the spins' part, up to 22% too low (4)."}, "notes": ["The force constants are from frozen waves at 8 distinct wavevectors, on a superlattice that is at least 13 Å across.", "Its magnetic state has less symmetry than its space group, as has any distortion that comes with it, which can split modes, and where it makes two kinds of one named point, the softer is listed.", "The LO–TO splitting is from Born charges and ε∞ found by perturbation theory with PBEsol+U, on the crystal as relaxed in PBEsol+U, with a U of 7 eV on Cu and 3.9 eV on Mn, so the longitudinal modes and the highest frequency are less sure than the rest.", "The optical frequencies at Γ are without the shift of the longitudinal modes.", "The sums over the modes are given whether or not the crystal survives to each temperature, and leave out anharmonicity, thermal expansion and the spins' part.", "The forces are those of its calculated ferrimagnetic order at 0 K.", "An instability between the calculated wavevectors could be missed, as could a weak one to a uniform strain.", "The Debye temperature is that of a Debye spectrum with the same mean frequency, and can lie far from the usual one, which rests on the sound waves.", "The dispersion's lines are in the reciprocal axes of the conventional cell, and run from Γ up to the wave that doubles the primitive cell. A point with * is interpolated, which is least sure for the lowest branches, and can make a real mode imaginary. At ζ = 0 the longitudinal modes have their shift for that direction. Only the lowest and the highest modes are listed, and … stands for the rest.", "Wavevectors q are in the reciprocal axes of the conventional cell.", "The remaining notes are on the crystal's structure and ground state.", "Without a U, the gap in r²SCAN+rVV10 of a compound with moments on an open d shell can be several times too narrow.", "r²SCAN+rVV10 can choose the wrong magnetic order, or give one to a crystal that really has none."], "caution": "Some of these results are doubtful; see the notes after them.", "structure": {"cell": {"a": 6.536, "b": 8.215, "c": 10.777, "alpha": 110.88, "beta": 95.15, "gamma": 107.15}, "sites": [["N", "2i", 0.1315, 0.9479, 0.1514], ["N", "2i", 0.2323, 0.2529, 0.0599], ["H", "2i", 0.0399, 0.7133, 0.2069], ["H", "2i", 0.1016, 0.6721, 0.0439], ["H", "2i", 0.1089, 0.0298, 0.2427], ["H", "2i", 0.173, 0.0597, 0.5997], ["H", "2i", 0.2071, 0.3467, 0.1448], ["H", "2i", 0.2965, 0.9822, 0.1573], ["H", "2i", 0.302, 0.4567, 0.9736], ["H", "2i", 0.2937, 0.2307, 0.8698], ["H", "2i", 0.3114, 0.0411, 0.4663], ["H", "2i", 0.3828, 0.2452, 0.0845], ["H", "2i", 0.4369, 0.8568, 0.3092], ["H", "2i", 0.494, 0.3447, 0.7561], ["Cu", "1a", 0, 0, 0], ["Mn", "2i", 0.1134, 0.6405, 0.6374], ["C", "2i", 0.0234, 0.7478, 0.1183], ["C", "2i", 0.1995, 0.2714, 0.5274], ["C", "2i", 0.2169, 0.3075, 0.9441], ["C", "2i", 0.2936, 0.1404, 0.5598], ["C", "2i", 0.3097, 0.6561, 0.3903], ["C", "2i", 0.4895, 0.757, 0.3368], ["O", "2i", 0.0847, 0.2157, 0.409], ["O", "2i", 0.1589, 0.5104, 0.3049], ["O", "2i", 0.2348, 0.4272, 0.6218], ["O", "2i", 0.3176, 0.7244, 0.5159], ["Cl", "2i", 0.3139, 0.867, 0.8554]], "relaxed_in": "r²SCAN+rVV10", "starting_structure": "a measured one from the Crystallography Open Database"}, "values": {"has_imaginary_modes": null, "highest_frequency_cm-1": 3433, "optical_frequencies_at_gamma_cm-1": [31, 46, 55, 60, 66, 70, 78, 79, 85, 87, 93, 95, 97, 107, 108, 116, 124, 135, 150, 154, 155, 156, 162, 163, 172, 173, 176, 199, 203, 205, 208, 229, 245, 248, 253, 260, 278, 284, 293, 302, 309, 316, 324, 334, 337, 375, 389, 421, 465, 481, 486, 496, 529, 549, 553, 561, 586, 596, 619, 629, 673, 675, 683, 692, 708, 721, 722, 762, 884, 884, 890, 892, 894, 896, 902, 906, 974, 977, 1002, 1012, 1015, 1020, 1028, 1034, 1052, 1062, 1070, 1074, 1111, 1125, 1136, 1145, 1149, 1183, 1193, 1194, 1223, 1225, 1298, 1307, 1311, 1312, 1313, 1321, 1343, 1345, 1352, 1355, 1396, 1397, 1411, 1417, 1421, 1421, 1426, 1429, 1438, 1442, 1452, 1453, 1478, 1479, 1484, 1489, 1539, 1569, 1579, 1629, 1641, 1645, 1658, 1660, 3007, 3010, 3022, 3022, 3028, 3028, 3028, 3029, 3076, 3077, 3092, 3094, 3101, 3102, 3118, 3118, 3271, 3274, 3295, 3303, 3415, 3416, 3421, 3423], "highest_longitudinal_frequency_at_gamma_cm-1": 3433, "frequencies_at_zone_boundary_cm-1": {"q = (0, 1/2, 0)": [20, 27, 36, 46, 58, 58, 59, 61, 63, 68, 76, 80, 87, 88, 95, 103, 109, 112, 113, 117, 138, 140, 144, 158, 160, 166, 173, 173, 180, 186, 192, 197, 211, 223, 224, 236, 248, 252, 259, 287, 291, 297, 302, 303, 313, 331, 336, 339, 377, 387, 421, 462, 482, 485, 498, 534, 545, 553, 560, 589, 599, 619, 629, 672, 677, 684, 692, 709, 719, 724, 761, 882, 886, 888, 892, 893, 902, 902, 904, 974, 977, 1007, 1009, 1017, 1018, 1029, 1033, 1059, 1063, 1069, 1072, 1115, 1122, 1141, 1143, 1145, 1186, 1191, 1196, 1224, 1224, 1302, 1303, 1306, 1314, 1314, 1327, 1341, 1341, 1351, 1357, 1390, 1404, 1415, 1415, 1421, 1422, 1425, 1431, 1440, 1441, 1451, 1460, 1478, 1479, 1484, 1489, 1542, 1568, 1583, 1640, 1641, 1645, 1654, 1659, 3008, 3010, 3022, 3022, 3028, 3028, 3028, 3029, 3076, 3077, 3093, 3094, 3101, 3102, 3118, 3118, 3272, 3276, 3300, 3301, 3415, 3416, 3421, 3423], "q = (0, 0, 1/2)": [22, 33, 38, 41, 43, 50, 58, 65, 67, 69, 79, 82, 88, 95, 98, 106, 110, 114, 114, 116, 132, 141, 143, 152, 160, 166, 169, 174, 181, 184, 188, 205, 212, 214, 228, 229, 253, 259, 260, 286, 291, 299, 302, 308, 317, 324, 334, 338, 375, 390, 421, 465, 481, 486, 496, 529, 549, 557, 558, 587, 596, 619, 629, 673, 675, 683, 692, 708, 721, 722, 762, 883, 886, 889, 891, 894, 897, 902, 906, 974, 977, 1004, 1008, 1016, 1021, 1028, 1034, 1053, 1062, 1070, 1075, 1111, 1124, 1138, 1144, 1149, 1184, 1193, 1195, 1224, 1225, 1298, 1307, 1309, 1310, 1318, 1324, 1339, 1343, 1353, 1356, 1396, 1398, 1411, 1418, 1419, 1424, 1425, 1429, 1438, 1443, 1453, 1454, 1479, 1480, 1483, 1489, 1538, 1569, 1580, 1641, 1645, 1654, 1656, 1668, 3007, 3010, 3021, 3022, 3028, 3028, 3028, 3029, 3076, 3077, 3093, 3094, 3101, 3102, 3118, 3118, 3274, 3276, 3302, 3305, 3415, 3416, 3421, 3423], "q = (1/2, 0, 1/2)": [28, 48, 52, 55, 58, 59, 59, 63, 67, 71, 74, 77, 88, 88, 99, 102, 108, 117, 121, 131, 134, 135, 142, 149, 155, 160, 162, 169, 177, 179, 180, 196, 200, 216, 216, 241, 253, 265, 271, 277, 286, 291, 302, 307, 314, 316, 335, 344, 375, 391, 423, 481, 485, 496, 505, 528, 553, 554, 563, 581, 593, 618, 631, 673, 680, 682, 692, 709, 712, 716, 766, 880, 884, 888, 896, 897, 901, 903, 905, 975, 977, 1009, 1010, 1012, 1022, 1030, 1032, 1054, 1065, 1067, 1072, 1111, 1122, 1140, 1144, 1145, 1185, 1194, 1194, 1220, 1225, 1300, 1304, 1308, 1309, 1320, 1321, 1344, 1346, 1353, 1357, 1395, 1398, 1414, 1418, 1420, 1422, 1423, 1430, 1438, 1447, 1452, 1453, 1478, 1480, 1486, 1486, 1544, 1568, 1583, 1629, 1643, 1643, 1655, 1659, 3007, 3011, 3022, 3022, 3028, 3028, 3029, 3029, 3076, 3077, 3093, 3093, 3102, 3102, 3118, 3119, 3272, 3273, 3296, 3302, 3415, 3415, 3425, 3426], "q = (1/2, 1/2, 1/2)": [30, 48, 52, 54, 54, 60, 64, 65, 74, 77, 80, 83, 85, 91, 97, 108, 109, 111, 114, 118, 128, 132, 143, 152, 153, 156, 156, 172, 176, 185, 189, 192, 199, 213, 229, 244, 248, 259, 280, 287, 288, 297, 299, 302, 305, 313, 334, 343, 373, 392, 422, 481, 486, 495, 504, 534, 548, 555, 562, 579, 594, 618, 630, 673, 680, 683, 692, 709, 714, 715, 764, 884, 886, 888, 893, 896, 900, 902, 907, 975, 977, 1008, 1010, 1014, 1020, 1027, 1035, 1055, 1066, 1066, 1070, 1114, 1123, 1140, 1141, 1151, 1183, 1192, 1194, 1221, 1225, 1299, 1304, 1310, 1312, 1315, 1328, 1341, 1343, 1354, 1356, 1391, 1403, 1412, 1418, 1419, 1423, 1425, 1432, 1441, 1442, 1450, 1455, 1477, 1479, 1486, 1487, 1548, 1570, 1580, 1622, 1643, 1643, 1654, 1659, 3007, 3011, 3022, 3022, 3028, 3028, 3029, 3029, 3076, 3077, 3093, 3093, 3102, 3102, 3118, 3119, 3270, 3274, 3296, 3302, 3415, 3415, 3424, 3426], "q = (0, 1/2, 1/2)": [30, 35, 37, 47, 49, 51, 54, 60, 65, 66, 72, 82, 87, 91, 97, 101, 106, 109, 114, 124, 138, 150, 153, 157, 161, 164, 165, 169, 172, 191, 196, 200, 208, 211, 225, 245, 246, 250, 261, 278, 287, 297, 302, 309, 312, 332, 335, 342, 377, 387, 421, 463, 482, 485, 498, 532, 547, 552, 560, 590, 599, 619, 630, 672, 677, 683, 692, 710, 720, 724, 761, 882, 886, 889, 892, 893, 901, 902, 903, 974, 977, 1006, 1009, 1016, 1019, 1029, 1033, 1060, 1063, 1069, 1073, 1117, 1120, 1142, 1142, 1144, 1184, 1191, 1198, 1224, 1224, 1302, 1303, 1308, 1311, 1314, 1322, 1343, 1346, 1350, 1357, 1390, 1403, 1416, 1416, 1418, 1421, 1426, 1430, 1440, 1441, 1451, 1465, 1478, 1479, 1484, 1489, 1542, 1568, 1581, 1626, 1641, 1645, 1658, 1658, 3008, 3010, 3022, 3022, 3028, 3028, 3029, 3029, 3076, 3077, 3092, 3094, 3101, 3102, 3118, 3118, 3270, 3274, 3296, 3303, 3415, 3416, 3421, 3423], "q = (1/2, 0, 0)": [32, 39, 42, 54, 60, 61, 67, 68, 70, 71, 75, 78, 83, 92, 92, 102, 108, 114, 114, 135, 135, 141, 141, 150, 152, 157, 159, 172, 175, 180, 189, 193, 199, 214, 218, 243, 250, 265, 270, 285, 288, 291, 299, 302, 314, 316, 335, 344, 375, 392, 423, 481, 486, 494, 505, 530, 550, 556, 562, 581, 593, 618, 630, 673, 680, 682, 693, 709, 713, 716, 766, 879, 885, 888, 896, 897, 902, 903, 905, 975, 977, 1008, 1009, 1017, 1019, 1030, 1032, 1054, 1065, 1067, 1072, 1111, 1122, 1139, 1143, 1145, 1188, 1192, 1192, 1221, 1225, 1299, 1304, 1306, 1315, 1318, 1324, 1342, 1343, 1354, 1357, 1396, 1398, 1414, 1416, 1420, 1422, 1426, 1429, 1438, 1446, 1452, 1454, 1478, 1480, 1486, 1486, 1545, 1568, 1585, 1625, 1642, 1643, 1655, 1659, 3007, 3011, 3022, 3022, 3028, 3028, 3029, 3029, 3077, 3077, 3093, 3093, 3102, 3102, 3118, 3119, 3271, 3273, 3295, 3302, 3415, 3415, 3424, 3428], "q = (1/2, 1/2, 0)": [39, 48, 50, 52, 52, 60, 62, 67, 77, 77, 80, 82, 92, 92, 96, 103, 106, 116, 118, 120, 128, 131, 143, 149, 152, 157, 160, 168, 172, 182, 182, 200, 203, 214, 228, 237, 248, 266, 276, 280, 288, 296, 302, 305, 306, 313, 334, 344, 374, 392, 422, 481, 485, 495, 505, 534, 547, 553, 563, 579, 594, 618, 631, 673, 680, 683, 692, 710, 712, 715, 765, 884, 886, 889, 894, 895, 900, 902, 907, 975, 977, 1006, 1011, 1017, 1018, 1027, 1035, 1056, 1066, 1066, 1070, 1114, 1123, 1140, 1140, 1151, 1183, 1191, 1196, 1220, 1225, 1299, 1304, 1309, 1314, 1315, 1320, 1343, 1348, 1353, 1355, 1391, 1403, 1413, 1417, 1421, 1423, 1424, 1434, 1442, 1442, 1450, 1454, 1477, 1480, 1486, 1487, 1547, 1571, 1580, 1622, 1643, 1643, 1655, 1658, 3007, 3011, 3022, 3022, 3028, 3028, 3029, 3029, 3077, 3077, 3093, 3093, 3102, 3102, 3118, 3119, 3271, 3274, 3297, 3302, 3415, 3415, 3425, 3426]}, "dispersion_cm-1": {"(ζ, 0, 0)": {"ζ = 0": [0, 0, 0, 31, 46, 58, 60, 66, 70, 78, 79, 85, 87, 93, 95, 98, 108, "…", 3303, 3415, 3416, 3423, 3430], "ζ = 1/4*": [23, 32, 35, 48, 50, 55, 63, 64, 71, 72, 80, 82, 89, 94, 96, "…", 3303, 3415, 3415, 3423, 3429], "ζ = 1/2": [32, 39, 42, 54, 60, 61, 67, 69, 70, 71, 75, 78, 83, 92, 92, "…", 3302, 3415, 3415, 3424, 3428]}, "(0, ζ, 0)": {"ζ = 0": [0, 0, 0, 31, 46, 56, 60, 66, 70, 78, 79, 86, 87, 95, 97, 97, 108, "…", 3303, 3415, 3416, 3421, 3423], "ζ = 1/4*": [17, 25, 30, 39, 43, 55, 57, 63, 71, 76, 78, 80, 86, 91, 97, "…", 3302, 3415, 3416, 3421, 3423], "ζ = 1/2": [20, 27, 36, 46, 58, 58, 59, 61, 63, 68, 76, 80, 87, 88, 95, "…", 3301, 3415, 3416, 3421, 3423]}, "(0, 0, ζ)": {"ζ = 0": [0, 0, 0, 31, 46, 56, 60, 65, 70, 78, 79, 85, 87, 95, 95, 103, 107, "…", 3311, 3415, 3416, 3421, 3423], "ζ = 1/4*": [17, 22, 29, 33, 47, 53, 55, 65, 67, 76, 81, 84, 88, 94, 98, "…", 3308, 3415, 3416, 3421, 3423], "ζ = 1/2": [22, 33, 38, 41, 43, 50, 58, 65, 67, 69, 79, 82, 88, 95, 99, "…", 3305, 3415, 3416, 3421, 3423]}}, "density_of_states": {"bin_width_cm-1": 200, "percent_of_modes": [20, 12, 7, 6, 6, 11, 8, 11, 3, 0, 0, 0, 0, 0, 0, 10, 3, 3]}, "mean_frequency_cm-1": 1116, "mean_frequency_by_element_cm-1": {"N": 665, "H": 1718, "Cu": 189, "Mn": 191, "C": 877, "O": 486, "Cl": 139}, "debye_temperature_of_the_mean_frequency_K": 2142, "widest_gap_cm-1": 1332, "branch_groups": [{"branches": 48, "range_cm-1": [0, 345], "kinetic_energy_percent": {"O": 26, "C": 22, "Cl": 12, "Mn": 12, "H": 11, "N": 11}}, {"branches": 1, "range_cm-1": [372, 377], "kinetic_energy_percent": {"O": 42, "C": 34, "H": 18}}, {"branches": 1, "range_cm-1": [387, 399], "kinetic_energy_percent": {"O": 43, "C": 34, "H": 17}}, {"branches": 1, "range_cm-1": [421, 423], "kinetic_energy_percent": {"N": 46, "Cu": 28, "C": 13, "H": 12}}, {"branches": 4, "range_cm-1": [462, 505], "kinetic_energy_percent": {"N": 39, "O": 36, "H": 14}}, {"branches": 1, "range_cm-1": [528, 534], "kinetic_energy_percent": {"H": 54, "C": 27, "N": 17}}, {"branches": 3, "range_cm-1": [545, 563], "kinetic_energy_percent": {"H": 37, "C": 33, "O": 21}}, {"branches": 2, "range_cm-1": [579, 599], "kinetic_energy_percent": {"C": 42, "O": 39, "H": 18}}, {"branches": 1, "range_cm-1": [618, 619], "kinetic_energy_percent": {"O": 46, "C": 33, "H": 21}}, {"branches": 1, "range_cm-1": [629, 631], "kinetic_energy_percent": {"O": 48, "C": 31, "H": 21}}, {"branches": 3, "range_cm-1": [672, 684], "kinetic_energy_percent": {"H": 44, "O": 28, "C": 23}}, {"branches": 1, "range_cm-1": [692, 693], "kinetic_energy_percent": {"H": 83, "N": 14}}, {"branches": 3, "range_cm-1": [708, 724], "kinetic_energy_percent": {"C": 36, "H": 32, "O": 26}}, {"branches": 1, "range_cm-1": [761, 766], "kinetic_energy_percent": {"H": 76, "N": 18}}, {"branches": 8, "range_cm-1": [879, 907], "kinetic_energy_percent": {"C": 41, "H": 28, "O": 20, "N": 11}}, {"branches": 2, "range_cm-1": [974, 977], "kinetic_energy_percent": {"C": 60, "H": 21, "O": 19}}, {"branches": 6, "range_cm-1": [1002, 1035], "kinetic_energy_percent": {"H": 50, "C": 36}}, {"branches": 4, "range_cm-1": [1052, 1075], "kinetic_energy_percent": {"C": 49, "H": 32, "N": 16}}, {"branches": 2, "range_cm-1": [1111, 1125], "kinetic_energy_percent": {"H": 88}}, {"branches": 3, "range_cm-1": [1136, 1151], "kinetic_energy_percent": {"H": 91}}, {"branches": 3, "range_cm-1": [1183, 1198], "kinetic_energy_percent": {"H": 84}}, {"branches": 2, "range_cm-1": [1220, 1225], "kinetic_energy_percent": {"H": 66, "C": 33}}, {"branches": 6, "range_cm-1": [1298, 1328], "kinetic_energy_percent": {"H": 71, "C": 22}}, {"branches": 4, "range_cm-1": [1339, 1358], "kinetic_energy_percent": {"H": 71, "C": 23}}, {"branches": 2, "range_cm-1": [1390, 1404], "kinetic_energy_percent": {"H": 78, "C": 17}}, {"branches": 10, "range_cm-1": [1411, 1465], "kinetic_energy_percent": {"H": 54, "C": 34, "O": 12}}, {"branches": 4, "range_cm-1": [1477, 1489], "kinetic_energy_percent": {"H": 92}}, {"branches": 1, "range_cm-1": [1538, 1548], "kinetic_energy_percent": {"C": 69, "O": 25}}, {"branches": 1, "range_cm-1": [1568, 1571], "kinetic_energy_percent": {"C": 70, "O": 26}}, {"branches": 1, "range_cm-1": [1578, 1585], "kinetic_energy_percent": {"C": 68, "O": 26}}, {"branches": 5, "range_cm-1": [1622, 1675], "kinetic_energy_percent": {"H": 75, "C": 15}}, {"branches": 2, "range_cm-1": [3007, 3011], "kinetic_energy_percent": {"H": 94}}, {"branches": 6, "range_cm-1": [3021, 3029], "kinetic_energy_percent": {"H": 94}}, {"branches": 2, "range_cm-1": [3076, 3077], "kinetic_energy_percent": {"H": 91}}, {"branches": 2, "range_cm-1": [3092, 3094], "kinetic_energy_percent": {"H": 91}}, {"branches": 2, "range_cm-1": [3101, 3102], "kinetic_energy_percent": {"H": 92}}, {"branches": 2, "range_cm-1": [3118, 3119], "kinetic_energy_percent": {"H": 92}}, {"branches": 2, "range_cm-1": [3270, 3279], "kinetic_energy_percent": {"H": 94}}, {"branches": 2, "range_cm-1": [3295, 3313], "kinetic_energy_percent": {"H": 94}}, {"branches": 4, "range_cm-1": [3415, 3433], "kinetic_energy_percent": {"H": 92}}], "zero_point_energy_meV_per_atom": 207.6, "vibrational_free_energy_meV_per_atom": {"50 K": 207, "100 K": 206, "200 K": 199, "298 K": 188, "600 K": 136, "1000 K": 29}, "vibrational_entropy_J_per_K_mol_atoms": {"50 K": 1.7, "100 K": 4.2, "200 K": 8.6, "298 K": 12.1, "600 K": 21.1, "1000 K": 30.0}, "isochoric_heat_capacity_J_per_K_mol_atoms": {"50 K": 2.6, "100 K": 4.9, "200 K": 7.8, "298 K": 10.1, "600 K": 15.6, "1000 K": 19.4}, "isochoric_specific_heat_at_298_K_J_per_g_K": 0.896, "mean_on_site_force_constant_N_per_m": {"N": 776, "H": 238, "Cu": 225, "Mn": 155, "C": 837, "O": 411, "Cl": 57}, "rms_displacement_along_one_axis_at_298_K_Å": null, "rms_displacement_along_one_axis_at_0_K_Å": null, "rms_displacement_by_axis_at_298_K_Å": null}, "ground_state": {"method": "r²SCAN+rVV10", "program": "dft", "energy_above_hull_meV_per_atom": 115, "magnetic_order": "ferrimagnetic", "kind_of_order_is_decided_in_this_method": false}, "notes_on_the_results": {"notes": ["The mode of 20 cm⁻¹ at q = (0, 1/2, 0) is within the calculation's noise of zero, and so might be imaginary.", "The zone's boundary is listed only where a wave doubles the cell. The softest mode there has 35% of its kinetic energy on Cl, 21% on C, 13% on O, 12% on Cu and 11% on N. Cl moves furthest.", "A mode at Γ or on the zone's boundary is too soft, beside the calculation's noise, to be sure of its frequency or that it's real, so the displacements are unsettled and may be far off, and the sums at 50 to 200 K are less sure than the rest.", "The remaining notes are on the crystal's structure and ground state.", "The magnetic order is undecided, since the lowest states are too close to rank with confidence."]}, "run_times": {"this_property": ["r²SCAN+rVV10 single point, 1441 runs (spin-polarised): from 26 s (53 atoms, 64 k-points) to 6.7 min (106 atoms, 32 k-points) on 16 vCPUs, summing to 49 h.", "PBEsol+U single point, 2 runs (53 atoms, 24 k-points, spin-polarised): 12 to 29 s each on 16 vCPUs.", "PBEsol+U search for the lowest filling of the orbitals (53 atoms, 6 k-points, spin-polarised, light settings): 51 s on 4 vCPUs (Intel Xeon).", "PBEsol+U relaxation, 2 runs (53 atoms, spin-polarised): 1.9 min (90 k-points, 2 steps) and 3.3 min (24 k-points, 13 steps) on 16 vCPUs (Intel Xeon).", "PBEsol+U single point with band energies, 2 runs (53 atoms, 90 k-points, spin-polarised): 2.0 min (bands at 66 k-points) and 5.3 min (bands at 110 k-points) on 16 vCPUs (Intel Xeon).", "PBEsol+U DFPT permittivity and Born charges with their ground state (53 atoms, 30 k-points, further k-points of its own for the field's response, spin-polarised): 3.3 min on 16 vCPUs (Intel Xeon).", "phonopy, phonon spectrum and thermal properties from given force constants (53 atoms): 79 s on 4 vCPUs (Intel Xeon).", "phonopy, phonon density of states from given force constants (53 atoms): 20 s on 4 vCPUs (Intel Xeon).", "phonopy, phonon dispersion from given force constants (53 atoms): 4 s on 4 vCPUs (Intel Xeon).", "Together these used 796 vCPU-hours."]}}